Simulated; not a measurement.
{"formula": "Y2SbH3", "space_group": "C2/m", "property": "effective masses", "method": {"name": "r²SCAN without spin–orbit coupling or phonons, as the bare bands' conductivity masses, averaged over each edge's carriers at 300 K", "program": "The DFT code and BoltzTraP2 26.3.1", "known_error": "In our tests against HSE06 with spin–orbit coupling, r²SCAN's mean masses were 8% off for the electrons of 12 semiconductors and 13% off for the holes of nine, which were mostly too light."}, "notes": ["A carrier's mass is the harmonic mean over directions.", "The distance to the next band is the least at one k-point, among the states within 0.1 eV of the edge.", "Spin–orbit coupling on its heavy atoms can change the masses markedly.", "Coordinates of k are in the reciprocal axes of the conventional cell."], "caution": "The crystal's structure or ground state is in some doubt; see the notes after the results.", "structure": {"cell": {"a": 14.762, "b": 3.894, "c": 7.162, "beta": 114.79}, "sites": [["Y", "4i", 0.0301, 0, 0.2696], ["Y", "4i", 0.2989, 0, 0.3163], ["Sb", "4i", 0.3675, 0, 0.9554], ["H", "4i", 0.0939, 0, 0.6237], ["H", "4i", 0.1928, 0, 0.4732], ["H", "4i", 0.4351, 0, 0.5876]], "relaxed_in": "r²SCAN", "starting_structure": "a calculated one from the Alexandria database"}, "values": {"electron_mass_mₑ": 0.5, "electron_masses_by_direction_mₑ": {"at 6° from the normal to the ab plane": 0.33, "at 6° from a": 0.54, "along b": 0.89}, "electron_density_of_states_mass_mₑ": 0.84, "effective_density_of_conduction_states_at_300_K_per_cm3": 1.9e+19, "conduction_bottom_at": "near k = (1, 0.27, 0)", "distance_to_the_next_conduction_band_eV": 0.94, "hole_mass_mₑ": 0.3, "hole_masses_by_direction_mₑ": {"along a": 0.2, "normal to the ab plane": 0.3, "along b": 0.58}, "hole_density_of_states_mass_mₑ": 0.5, "effective_density_of_valence_states_at_300_K_per_cm3": 8.8e+18, "valence_top_at": "near k = (0, 0.1, 0)", "distance_to_the_next_valence_band_eV": 0.3}, "ground_state": {"method": "r²SCAN", "program": "dft", "energy_above_hull_meV_per_atom": 28, "magnetic_order": "none"}, "notes_on_the_results": {"notes": ["The remaining notes are on the crystal's structure and ground state.", "In r²SCAN, a gap as narrow as this crystal's is often half the real one, or less."]}, "run_times": {"this_property": ["r²SCAN single point with band energies, 5 runs (12 atoms, 135 k-points): from 5 s (bands at 85 k-points) to 12 s (bands at 320 k-points) on 16 vCPUs, summing to 39 s.", "r²SCAN single point with band energies (12 atoms, 135 k-points, bands at 2 k-points): 6 s on 4 vCPUs (AMD EPYC).", "BoltzTraP2, band interpolation and Boltzmann transport (12 atoms, 4 bands, 587 irreducible k-points): 6 s on 4 vCPUs (Intel Xeon).", "Together these used 11 vCPU-minutes."]}}